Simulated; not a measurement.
{"property": "hyperfine couplings of a paramagnetic defect, as ESR and ENDOR would see them", "host": "α-Al₂O₃", "formula": "Al2O3", "defect": "an interstitial O", "symbol": "O_i", "charge": 1, "spin_S": "1/2", "method": "Every coupling is calculated by DFT, and not measured, in the plane-wave PAW program VASP 6.6.1 (a patched build), with the tensors as in Szász, Hornos, Marsman and Gali (Phys. Rev. B 88, 075202). Each is under its method's name: the screened hybrid HSE06; DD-PBE0, an unscreened hybrid with a share of 1/ε∞ = 0.322 of exact exchange (with ε∞ from r²SCAN in our DFT code); the meta-GGA r²SCAN; or the GGA PBEsol. With less exact exchange a trapped carrier tends to spread further. The cell has 190 sites, on r²SCAN's lattice from our DFT code, with the Γ point alone, a cutoff of 400 eV and the PAW files Al_GW and O. The starting structure and the spin came from an earlier search over sites, shapes and spins, in r²SCAN and HSE06 in our DFT code. HSE06 relaxed it at that spin, aiming at forces under 0.05 eV/Å. Each method was then made self-consistent at that one structure and spin, from HSE06's orbitals. The contact term includes VASP's perturbative term for the core's polarisation at O, which VASP finds with a GGA's potential in every method. It leaves out the frozen core's polarisation at Al. The calculation is scalar-relativistic, with no spin–orbit coupling, and so has no g shift and no orbital term. It has no vibrations either. Nuclear spins, moments and abundances are from EasySpin's table, after Stone (IAEA INDC(NDS)-0658 and 0650).", "lab_check": "For nuclei other than transition-metal guests' own, the method passed its check against 73 measured couplings of 45 centres: HSE06's median error in a coupling's size was 7%, with 65 within 30%. DD-PBE0's was 7%, r²SCAN's 10% and PBEsol's 19%. HSE06's median error in 16 measured quadrupole couplings' sizes was 8%, and 58 of 71 centres had the point group of their source's model. Signs weren't checked, and many of the measured values were read from abstracts or from others' tables. Another 8 measured centres have no finished calculation.", "known_error": "In tests in HSE06 on a few centres, the largest coupling of the atom with the most spin changed by up to 7% in a cell twice as large (5 centres, in SiC, AlN, Si₃N₄ and HfO₂), by up to 3% with a higher cutoff and finer grids (9 centres), and by under 1% when relaxed further (10). In the first two of those tests, weaker couplings changed by up to 11% and 6%. All of those were at the Γ point. For five more centres in smaller cells of InGaZnO₄, In₂O₃ and ZnO, three of them at a mean-value point, the higher cutoff and finer grids changed none by over 4%. In narrower gaps the spin reaches further, and the errors are larger: for Se⁺ in Si, in PBEsol, 512 sites on a mesh changed the nearest Si's coupling by about 20%, and a weaker one by over a factor of two. Each PAW file was tested on a few small radicals or free ions, against all-electron X2C in PySCF in the same functional, with the coupling's operator by our own code. Each isotope below has VASP's error in a for the worst test with s-like spin, and for the worst with pure p or d spin, whose a comes from polarisation alone, where there was such a test. Those errors are percentages of the all-electron HSE06 value, and a positive one lies on the side away from zero. With p or d spin, much of r²SCAN's and PBEsol's difference from HSE06 in a is this error in the core's treatment, so b and the atoms' spins compare the functionals more fairly. The field gradients weren't tested in that way. Quadrupole couplings of B, Zn, Ga, Ge and In may be somewhat off. Searching 61 defects again, with three times the random moves, found a lower state at 7 of their 183 stable charges (4%).", "definitions": "Couplings are for H = S·A·I, with the state's whole spin S, and include the sign of the isotope's magnetic moment. The isotropic part a is the contact term. The axial part b is half of the dipolar principal value of largest size, so an axial tensor has a + 2b along its axis and a − b across it. At g = 2, 28.0 MHz splits a line by 1 mT. Vzz is the electric field gradient's principal value of largest size, and η is |Vxx − Vyy|/|Vzz|. In the methods other than HSE06, b and Vzz are from the principal values whose axes lie nearest to HSE06's. An atom's spin is the net spin, in electrons, of all the space that is nearer to it than to any other atom, so a vacancy's is shared among its neighbours. The parts by angular momentum are those within its PAW sphere, which misses much of a diffuse orbital and can take in some of a neighbour's. Places are in Å from the defect's middle. They and the axes are in the Cartesian frame of the primitive cell below. A small v is a vacancy.", "notes": ["The quadrupole coupling of Al may be somewhat too small, through its PAW file."], "structure_in_HSE06": {"in_words": "One O lies between the sites, with 1 O at 1.33 Å and 1 Al at 1.76 Å. Of the host's other atoms, these have drawn apart: Al–O from 1.86 to 2.54 Å.", "atoms_as_element_x_y_z_spin": ["O 0.00 0.00 0.00 0.57", "O -1.28 -0.02 -0.36 0.18", "Al 1.02 -0.02 -1.43 -0.01", "O 1.54 1.51 -0.44 0.14", "O 1.74 -1.44 -0.43 0.03", "O -0.08 -1.49 1.80 0.04", "O -0.27 1.43 1.86 0.01", "Al -1.80 1.53 0.62 0.00", "Al -1.79 -1.44 1.06 0.00"]}, "spin_on_all_atoms_by_element": {"HSE06": {"Al": 0.0, "O": 1.0}, "DD-PBE0": {"Al": -0.01, "O": 1.0}, "r²SCAN": {"Al": 0.0, "O": 1.0}, "PBEsol": {"Al": 0.01, "O": 0.99}}, "isotopes": {"¹⁷O": {"I": "5/2", "γ/2π_MHz/T": -5.774, "Q_barn": -0.0256, "natural_abundance_percent": 0.038, "tests_on_radicals": {"with s-like spin": {"all_electron_a_in_HSE06_MHz": -275, "VASP's_error_percent": {"HSE06": 3, "r²SCAN": 15, "PBEsol": 6}}, "with pure p spin": {"all_electron_a_in_HSE06_MHz": -58.8, "VASP's_error_percent": {"HSE06": 5, "r²SCAN": 69, "PBEsol": 19}}, "VASP's_error_in_b_in_HSE06_percent": 2}}, "²⁷Al": {"I": "5/2", "γ/2π_MHz/T": 11.103, "Q_barn": 0.1466, "natural_abundance_percent": 100.0, "tests_on_radicals": {"with s-like spin": {"all_electron_a_in_HSE06_MHz": 640, "VASP's_error_percent": {"HSE06": -1, "r²SCAN": -5, "PBEsol": 0}}, "with pure p spin": {"all_electron_a_in_HSE06_MHz": -118, "VASP's_error_percent": {"HSE06": 4, "r²SCAN": 11, "PBEsol": -4}}, "VASP's_error_in_b_in_HSE06_percent": 0}}}, "about_the_shells": "No symmetry was imposed on the runs. The approximate point group has those of the crystal's operations that keep the nearby atoms within 0.07 Å (0.2 Å in a flexible network, if its bonds match), and the main spins and their couplings within 15%, in HSE06 or on a mesh if one was run. Spins and tensors are averaged over it, since the supercell and its k-point often have less symmetry than the defect. Where they split like nuclei by more than that, the group found is too low. A shell is the nuclei of one element that lie about as far from the defect's middle and whose principal values match within about 5% of the largest, by symmetry or by chance. Its values are their mean, and its place, neighbours and axis are those of one of them. Only the defect's own atoms, those with the most spin and the most strongly coupled are given, and none that lies nearly as close to the defect's image in the next cell. The values are for one frozen structure, whose spin can be gathered on fewer atoms than ESR finds. A real centre that hops or tunnels between like distortions shows their average, and one on another of the host's sites may differ.", "approximate_point_group": "C1", "shells": [{"nucleus": "¹⁷O", "count": 1, "role": "the defect's own and the one with the most spin in HSE06", "place_Å": "0.00 0.00 0.00", "neighbours": "1 O at 1.33 Å and 1 Al at 1.76 Å", "spin_on_each_atom": {"HSE06": 0.568, "DD-PBE0": 0.601, "r²SCAN": 0.508, "PBEsol": 0.458}, "spin_in_its_sphere_in_HSE06": {"s": 0.009, "p": 0.506}, "isotropic_a_MHz": {"HSE06": -41.3, "DD-PBE0": -48.4, "r²SCAN": -65.9, "PBEsol": -18.1}, "core's_part_of_a_in_HSE06_MHz": 88.0, "axial_b_MHz": {"HSE06": -105, "DD-PBE0": -111, "r²SCAN": -95.0, "PBEsol": -83.4}, "principal_values_in_HSE06_MHz": [-251, 64.5, 62.4], "axis_of_b_in_HSE06": "0.06 0.97 -0.23", "quadrupole_coupling_eQVzz/h_MHz": {"HSE06": 16.1, "DD-PBE0": 16.6, "r²SCAN": 15.3, "PBEsol": 14.1}, "η_in_HSE06": 0.74}, {"nucleus": "¹⁷O", "count": 1, "place_Å": "-1.28 -0.02 -0.36", "from_the_nearest_atom_with_the_most_spin_Å": 1.33, "neighbours": "1 O at 1.33 Å and 3 Al at 1.90 to 2.08 Å", "spin_on_each_atom": {"HSE06": 0.178, "DD-PBE0": 0.176, "r²SCAN": 0.171, "PBEsol": 0.171}, "spin_in_its_sphere_in_HSE06": {"s": 0.003, "p": 0.148}, "isotropic_a_MHz": {"HSE06": -18.0, "DD-PBE0": -21.1, "r²SCAN": -25.2, "PBEsol": -8.02}, "core's_part_of_a_in_HSE06_MHz": 27.1, "axial_b_MHz": {"HSE06": -36.5, "DD-PBE0": -37.0, "r²SCAN": -34.3, "PBEsol": -32.3}, "principal_values_in_HSE06_MHz": [-90.9, 20.6, 16.4], "axis_of_b_in_HSE06": "0.12 0.93 -0.34", "quadrupole_coupling_eQVzz/h_MHz": {"HSE06": -15.1, "DD-PBE0": -15.4, "r²SCAN": -15.0, "PBEsol": -14.0}, "η_in_HSE06": 0.47}, {"nucleus": "¹⁷O", "count": 1, "place_Å": "1.54 1.51 -0.44", "from_the_nearest_atom_with_the_most_spin_Å": 2.2, "neighbours": "4 Al at 1.85 to 2.06 Å", "spin_on_each_atom": {"HSE06": 0.137, "DD-PBE0": 0.125, "r²SCAN": 0.155, "PBEsol": 0.16}, "spin_in_its_sphere_in_HSE06": {"s": 0.005, "p": 0.121}, "isotropic_a_MHz": {"HSE06": -29.0, "DD-PBE0": -30.8, "r²SCAN": -34.0, "PBEsol": -21.0}, "core's_part_of_a_in_HSE06_MHz": 19.9, "axial_b_MHz": {"HSE06": -24.1, "DD-PBE0": -22.4, "r²SCAN": -26.8, "PBEsol": -26.3}, "principal_values_in_HSE06_MHz": [-77.3, -4.99, -4.67], "axis_of_b_in_HSE06": "0.72 0.63 -0.28", "quadrupole_coupling_eQVzz/h_MHz": {"HSE06": 1.29, "DD-PBE0": 1.47, "r²SCAN": 0.97, "PBEsol": 0.88}, "η_in_HSE06": 0.65}, {"nucleus": "²⁷Al", "count": 1, "place_Å": "1.02 -0.02 -1.43", "from_the_nearest_atom_with_the_most_spin_Å": 1.76, "neighbours": "6 O at 1.75 to 1.94 Å", "spin_on_each_atom": {"HSE06": -0.006, "DD-PBE0": -0.007, "r²SCAN": -0.006, "PBEsol": -0.003}, "spin_in_its_sphere_in_HSE06": {"s": -0.003, "p": -0.004, "d": -0.001}, "isotropic_a_MHz": {"HSE06": -22.5, "DD-PBE0": -23.8, "r²SCAN": -20.8, "PBEsol": -16.8}, "axial_b_MHz": {"HSE06": 1.39, "DD-PBE0": 1.45, "r²SCAN": 1.08, "PBEsol": 1.07}, "principal_values_in_HSE06_MHz": [-24.0, -23.8, -19.7], "axis_of_b_in_HSE06": "-0.64 -0.10 0.76", "quadrupole_coupling_eQVzz/h_MHz": {"HSE06": -12.3, "DD-PBE0": -12.1, "r²SCAN": -12.4, "PBEsol": -12.9}, "η_in_HSE06": 0.21}, {"nucleus": "¹⁷O", "count": 1, "place_Å": "-0.08 -1.49 1.80", "from_the_nearest_atom_with_the_most_spin_Å": 2.34, "neighbours": "4 Al at 1.87 to 1.99 Å", "spin_on_each_atom": {"HSE06": 0.036, "DD-PBE0": 0.033, "r²SCAN": 0.044, "PBEsol": 0.048}, "spin_in_its_sphere_in_HSE06": {"s": 0.001, "p": 0.032}, "isotropic_a_MHz": {"HSE06": -7.03, "DD-PBE0": -7.56, "r²SCAN": -8.54, "PBEsol": -4.94}, "core's_part_of_a_in_HSE06_MHz": 5.37, "axial_b_MHz": {"HSE06": -6.89, "DD-PBE0": -6.46, "r²SCAN": -8.04, "PBEsol": -8.16}, "principal_values_in_HSE06_MHz": [-20.8, -0.17, -0.11], "axis_of_b_in_HSE06": "-0.19 -0.56 0.81", "quadrupole_coupling_eQVzz/h_MHz": {"HSE06": 2.02, "DD-PBE0": 2.06, "r²SCAN": 1.83, "PBEsol": 1.75}, "η_in_HSE06": 0.67}, {"nucleus": "¹⁷O", "count": 1, "place_Å": "1.74 -1.44 -0.43", "from_the_nearest_atom_with_the_most_spin_Å": 2.3, "neighbours": "4 Al at 1.88 to 1.94 Å", "spin_on_each_atom": {"HSE06": 0.032, "DD-PBE0": 0.029, "r²SCAN": 0.04, "PBEsol": 0.044}, "spin_in_its_sphere_in_HSE06": {"s": 0.001, "p": 0.03}, "isotropic_a_MHz": {"HSE06": -7.01, "DD-PBE0": -7.56, "r²SCAN": -8.12, "PBEsol": -5.08}, "core's_part_of_a_in_HSE06_MHz": 4.85, "axial_b_MHz": {"HSE06": -6.35, "DD-PBE0": -5.93, "r²SCAN": -7.51, "PBEsol": -7.81}, "principal_values_in_HSE06_MHz": [-19.7, -0.67, -0.65], "axis_of_b_in_HSE06": "0.78 -0.58 -0.22", "quadrupole_coupling_eQVzz/h_MHz": {"HSE06": -2.72, "DD-PBE0": -2.75, "r²SCAN": -2.61, "PBEsol": -2.48}, "η_in_HSE06": 0.84}, {"nucleus": "¹⁷O", "count": 1, "place_Å": "-3.16 -1.40 -0.35", "from_the_nearest_atom_with_the_most_spin_Å": 3.47, "neighbours": "4 Al at 1.87 to 2.03 Å", "spin_on_each_atom": {"HSE06": 0.02, "DD-PBE0": 0.017, "r²SCAN": 0.025, "PBEsol": 0.028}, "spin_in_its_sphere_in_HSE06": {"s": 0.001, "p": 0.017}, "isotropic_a_MHz": {"HSE06": -6.26, "DD-PBE0": -6.29, "r²SCAN": -7.46, "PBEsol": -5.69}, "core's_part_of_a_in_HSE06_MHz": 2.81, "axial_b_MHz": {"HSE06": -3.69, "DD-PBE0": -3.33, "r²SCAN": -4.41, "PBEsol": -4.8}, "principal_values_in_HSE06_MHz": [-13.6, -2.58, -2.55], "axis_of_b_in_HSE06": "0.89 0.44 0.14", "quadrupole_coupling_eQVzz/h_MHz": {"HSE06": 2.29, "DD-PBE0": 2.28, "r²SCAN": 2.19, "PBEsol": 2.17}, "η_in_HSE06": 0.74}, {"nucleus": "²⁷Al", "count": 1, "place_Å": "-1.80 1.53 0.62", "from_the_nearest_atom_with_the_most_spin_Å": 2.44, "neighbours": "6 O at 1.81 to 1.98 Å", "spin_on_each_atom": {"HSE06": 0.002, "DD-PBE0": 0.002, "r²SCAN": 0.002, "PBEsol": 0.003}, "spin_in_its_sphere_in_HSE06": {"s": 0.001, "p": 0.001, "d": 0.001}, "isotropic_a_MHz": {"HSE06": 5.07, "DD-PBE0": 5.05, "r²SCAN": 5.49, "PBEsol": 6.58}, "axial_b_MHz": {"HSE06": 1.62, "DD-PBE0": 1.62, "r²SCAN": 1.54, "PBEsol": 1.55}, "principal_values_in_HSE06_MHz": [8.3, 3.57, 3.33], "axis_of_b_in_HSE06": "-0.56 0.70 0.45", "quadrupole_coupling_eQVzz/h_MHz": {"HSE06": 3.18, "DD-PBE0": 3.21, "r²SCAN": 3.05, "PBEsol": 3.08}, "η_in_HSE06": 0.47}], "agreement_between_methods": {"about": "Each is against HSE06. The overlap is 1 − Σ|s − s′|/Σ(|s| + |s′|) over all atoms, and is 1 where their spins are the same. The counts and the mean are over the shells above that have a principal value of 5 MHz or more in HSE06, and the mean is of the changes' sizes, in the principal value whose axis lies nearest to that of HSE06's largest.", "DD-PBE0": {"overlap_of_the_atoms'_spins": 0.97, "shells_with_the_same_sign_of_a": "8 of 8", "same_strongest_shell": true, "mean_change_in_the_largest_principal_value_percent": 4}, "r²SCAN": {"overlap_of_the_atoms'_spins": 0.93, "shells_with_the_same_sign_of_a": "8 of 8", "same_strongest_shell": true, "mean_change_in_the_largest_principal_value_percent": 11}, "PBEsol": {"overlap_of_the_atoms'_spins": 0.89, "shells_with_the_same_sign_of_a": "8 of 8", "same_strongest_shell": true, "mean_change_in_the_largest_principal_value_percent": 14}}, "host_crystal": {"space_group": "R-3c", "primitive_cell_Å": ["-4.7596 0.0000 0.0000", "2.3798 -4.1219 0.0000", "-2.3798 1.3740 4.3321"], "supercell_matrix": [[-2, -3, -1], [0, 2, -1], [3, 0, -1]], "nearest_image_Å": 12.7}, "run_times": ["a rough start in PBEsol or PBEsol+U, an HSE06 relaxation, and the couplings in HSE06 and then in the three other methods, in VASP (191 atoms): 5,126 s on 16 vCPUs (AMD EPYC)."]}